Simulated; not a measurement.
{"formula": "YSc2In3Se6", "space_group": "C2/m", "property": "Bader charges", "method": {"name": "r²SCAN+rVV10, with Bader's analysis of the density", "program": "our DFT code", "known_error": "In our tests on over 100 crystals, our DFT code's and VASP's mean charges of an element differed by 0.01 e in the median, and by about 0.3 e at most, in perchlorates, where our DFT code's match a calculation with all the electrons."}, "notes": ["A Bader charge is not an oxidation state: in a salt it's usually smaller, and in an alloy it also counts how the atoms share the space.", "Our own script averages the atoms' charges, and gives any maximum of the density on a bond between two like atoms of a non-metal or metalloid to those atoms."], "caution": "The crystal's structure or ground state is in some doubt; see the notes after the results.", "structure": {"cell": {"a": 6.879, "b": 11.895, "c": 7.959, "beta": 106.67}, "sites": [["Y", "2a", 0, 0, 0], ["Sc", "4g", 0, 0.3332, 0], ["In", "2d", 0, 0.5, 0.5], ["In", "4h", 0, 0.1625, 0.5], ["Se", "4i", 0.2799, 0, 0.7994], ["Se", "8j", 0.2414, 0.1733, 0.2053]], "relaxed_in": "r²SCAN+rVV10", "starting_structure": "a calculated one from the Alexandria database"}, "values": {"mean_charges_e": {"Y": 1.93, "Sc": 1.78, "In": 0.65, "Se": -1.24}, "mean_basin_volumes_Å3": {"Y": 15.0, "Sc": 11.0, "In": 27.3, "Se": 32.2}}, "ground_state": {"method": "r²SCAN+rVV10", "program": "our DFT code", "energy_above_hull_meV_per_atom": 40, "magnetic_order": "none"}, "notes_on_the_results": {"notes": ["The remaining notes are on the crystal's structure and ground state.", "In r²SCAN+rVV10, a gap as narrow as this crystal's is often half the real one, or less."]}, "run_times": {"this_property": ["Our DFT code, r²SCAN+rVV10 single point with Bader charges (12 atoms, 160 k-points): 16 s on 16 vCPUs (AMD EPYC)."]}}